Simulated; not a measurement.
{"formula": "CsCeP4O12", "space_group": "P2_1", "property": "magnetic ground state among collinear orders", "method": {"name": "r²SCAN+U (U = 1 eV on Ce)", "program": "dft", "known_error": "On oxides and halides of Ce and uranium we have tested it on only two measured magnets, which are too few to give its error."}, "notes": ["The moments are spins alone, and a site's is that within a sphere whose radius is about 0.4 of its atom's shortest bond.", "This is the lowest state found from 11 collinear starts.", "The electrons with a U may settle in several states, and this is the lowest that a search found in this cell. The moment on Ce is the spin alone, without the orbital moment, which opposes the spin and is usually larger.", "In our tests on UO₂, CeO₂ and CeF₃, the gap in r²SCAN+U was about 1 to 3 eV too narrow (against the measured gaps in Chen and Kaltsoyannis, J. Phys. Chem. C 126, 11426, 2022; Lukens et al., Chemical Science, 2023; and Itoh et al., Journal of Luminescence, 2009)."], "caution": "Some of these results are doubtful; see the notes after them.", "values": {"magnetic_order": "ferromagnetic", "kind_of_order_is_decided_in_this_method": false, "net_moment_μB_per_formula_unit": 1.0, "magnetisation_T": 0.04, "site_moments_μB": {"Ce": 0.95}}, "structure": {"cell": {"a": 7.223, "b": 9.294, "c": 8.856, "beta": 99.37}, "sites": [["Cs", "2a", 0.1724, -0.002, 0.176], ["Ce", "2a", 0.2955, 0.1632, 0.6967], ["P", "2a", 0.1469, 0.5367, 0.544], ["P", "2a", 0.1947, 0.5904, 0.2275], ["P", "2a", 0.4162, 0.3893, 0.0713], ["P", "2a", 0.4389, 0.7703, 0.6265], ["O", "2a", 0.006, 0.1333, 0.8158], ["O", "2a", 0.0371, 0.1115, 0.4897], ["O", "2a", 0.1573, 0.4, 0.6315], ["O", "2a", 0.2272, 0.5068, 0.3887], ["O", "2a", 0.2276, 0.4626, 0.1136], ["O", "2a", 0.2927, 0.644, 0.6411], ["O", "2a", 0.3442, 0.7011, 0.2317], ["O", "2a", 0.3441, 0.9113, 0.5938], ["O", "2a", 0.3578, 0.3174, 0.9227], ["O", "2a", 0.4246, 0.2175, 0.4693], ["O", "2a", 0.4258, 0.9942, 0.9094], ["O", "2a", 0.4547, 0.2654, 0.1985]], "relaxed_in": "r²SCAN+U (U = 1 eV on Ce)", "starting_structure": "a calculated one from the Materials Project"}, "ground_state": {"method": "r²SCAN+U", "program": "dft", "energy_above_hull_meV_per_atom": 0}, "notes_on_the_results": {"notes": ["The lowest orders that were compared lie within 1 meV per magnetic atom of each other, so in this method the crystal would order only below about 10 K, if at all, unless other pairs of spins couple more strongly.", "The magnetic order is undecided, since the lowest states are too close to rank with confidence. One of them has opposed spins and no net moment, and the values are for another."]}}